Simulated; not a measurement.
{"series": "Wet etching of SiF₃–OSn(OH)₃, with 3 further water molecules", "what_changes": "the etchant", "about": "These values are gathered from the members' own records, and the series may have further members that aren't given here. A pair of members is compared in the methods that have both. The methods disagree on it if two put it in opposite orders, each by more than any stated margin, and it's otherwise too close to tell if one is within that margin. Signs are counted likewise. A percentage is null where the mean size is within the margin. Agreement between methods doesn't show that they're right.", "quantities": [{"quantity": "the free-energy barrier at 25 °C, in kJ/mol, as the largest rise from the separate reactants, their complex or an intermediate", "methods_and_checks": ["Each cluster is a free molecule, whose name gives the bond that breaks after a dash, or as atoms 1 and 2 of its SMILES, and one step's rate isn't a film's etch rate. The functionals' values are def2-TZVPD single points by PySCF 2.15.1, in SMD water unless another continuum is named, on B3LYP-D4's structures, which a learned potential proposed, and with B3LYP-D4's vibrations. Any CCSD(T) is Psi4 1.11's DLPNO, with MP2's correction to the basis limit and ωB97M-V's solvation. The separate reactants are the cluster alone, and the etchant with its waters, each at 1 mol/L but for water, which is pure. Every method's barrier is along the path whose top is the lowest found by ωB97M-V, though it may start from a minimum beside that path, and every method's highest free energy is on that same path, which needn't be the lowest by the other methods. These calculations missed their check against measurements. ωB97M-V's barriers are 13 kJ/mol (17%) off on average for molecules in water, and order 49 of 53 clearly different pairs rightly, but its differences are about as far off as the measured ones are large. Against films' etch rates it's 27 kJ/mol (30%) off for Si, Ge and their compounds, and 44 (54%) too low for metals' oxides. It orders only 24 of 35 clear pairs of films rightly, and wrongly makes nitride faster than silica in dilute HF, and Ge slower than Si in H₂O₂.", "A metal starts with at most four neighbours here, fewer than it has in many solids, and so may react far more easily than its film. Its levels include its uptake of water, which is taken to be fast, so they aren't like for like with a nonmetal's. It can take up only the case's own few waters, which it shares with any second metal, so it may still have too few.", {"for": ["OH⁻", "H₃O⁺ (hydrolysis)"], "about": "Water's own path also runs in such a bath, so a barrier above water's doesn't mean that this etchant slows the step."}, {"for": ["HF with H₃O⁺"], "about": "The etchant's parts start together, and the cost of bringing them together from a dilute bath is left out."}], "members": [{"member": "water", "note": "Associative.", "ωB97M-V": 40.1, "PBE0-D3(BJ)": 38.2, "r²SCAN-D4": 33.4, "LC-ωPBE-D3(BJ)": 34.1, "ωB97M-V in C-PCM": 47.5}, {"member": "OH⁻", "note": "Associative.", "ωB97M-V": 30.5, "PBE0-D3(BJ)": 30.4, "r²SCAN-D4": 27.1, "LC-ωPBE-D3(BJ)": 30.8, "ωB97M-V in C-PCM": 40.0}, {"member": "H₃O⁺ (hydrolysis)", "note": "Associative. Its record lists a doubt.", "ωB97M-V": 41.5, "PBE0-D3(BJ)": 40.3, "r²SCAN-D4": 33.3, "LC-ωPBE-D3(BJ)": 35.9, "ωB97M-V in C-PCM": 44.6}, {"member": "HF", "note": "Associative.", "ωB97M-V": 27.7, "PBE0-D3(BJ)": 27.5, "r²SCAN-D4": 28.1, "LC-ωPBE-D3(BJ)": 32.1, "ωB97M-V in C-PCM": 30.2}, {"member": "F⁻", "note": "Associative.", "ωB97M-V": 30.4, "PBE0-D3(BJ)": 30.5, "r²SCAN-D4": 32.0, "LC-ωPBE-D3(BJ)": 35.6, "ωB97M-V in C-PCM": 32.4}, {"member": "HF with H₃O⁺", "note": "Associative. Its zero leaves out the coming together of HF and H₃O⁺ from a dilute bath, whose free energy is +21 kJ/mol by ωB97M-V at 1 mol/L, from three waters round each.", "ωB97M-V": 30.5, "PBE0-D3(BJ)": 30.0, "r²SCAN-D4": 30.6, "LC-ωPBE-D3(BJ)": 35.0, "ωB97M-V in C-PCM": 30.8}, {"member": "H₃PO₄", "note": "Associative.", "ωB97M-V": 35.1, "PBE0-D3(BJ)": 45.7, "r²SCAN-D4": 38.3, "LC-ωPBE-D3(BJ)": 35.7, "ωB97M-V in C-PCM": 51.0}], "agreement": {"margin": 4.0, "all methods": {"on_each_member's_sign": {"agree": 7, "disagree": 0}, "on_each_pair's_order": {"agree": 2, "disagree": 4, "too_close_to_tell": 15}}, "PBE0-D3(BJ) against ωB97M-V": {"on_each_member's_sign": {"agree": 7, "disagree": 0}, "on_each_pair's_order": {"agree": 12, "disagree": 2, "too_close_to_tell": 7}, "mean_difference": 0.971, "mean_absolute_difference_as_percent_of_the_mean_size": 6.2, "mean_absolute_difference_in_changes_between_members_as_percent_of_their_mean_size": 61.9}, "r²SCAN-D4 against ωB97M-V": {"on_each_member's_sign": {"agree": 7, "disagree": 0}, "on_each_pair's_order": {"agree": 8, "disagree": 2, "too_close_to_tell": 11}, "mean_difference": -1.86, "mean_absolute_difference_as_percent_of_the_mean_size": 10.0, "mean_absolute_difference_in_changes_between_members_as_percent_of_their_mean_size": 83.5}, "LC-ωPBE-D3(BJ) against ωB97M-V": {"on_each_member's_sign": {"agree": 7, "disagree": 0}, "on_each_pair's_order": {"agree": 2, "disagree": 0, "too_close_to_tell": 19}, "mean_difference": 0.486, "mean_absolute_difference_as_percent_of_the_mean_size": 11.3, "mean_absolute_difference_in_changes_between_members_as_percent_of_their_mean_size": 88.5}, "ωB97M-V in C-PCM against ωB97M-V": {"on_each_member's_sign": {"agree": 7, "disagree": 0}, "on_each_pair's_order": {"agree": 12, "disagree": 1, "too_close_to_tell": 8}, "mean_difference": 5.81, "mean_absolute_difference_as_percent_of_the_mean_size": 17.3, "mean_absolute_difference_in_changes_between_members_as_percent_of_their_mean_size": 102.0}}}, {"quantity": "the path's highest free energy above the separate reactants at 25 °C, in kJ/mol", "methods_and_checks": ["Each cluster is a free molecule, whose name gives the bond that breaks after a dash, or as atoms 1 and 2 of its SMILES, and one step's rate isn't a film's etch rate. The functionals' values are def2-TZVPD single points by PySCF 2.15.1, in SMD water unless another continuum is named, on B3LYP-D4's structures, which a learned potential proposed, and with B3LYP-D4's vibrations. Any CCSD(T) is Psi4 1.11's DLPNO, with MP2's correction to the basis limit and ωB97M-V's solvation. The separate reactants are the cluster alone, and the etchant with its waters, each at 1 mol/L but for water, which is pure. Every method's barrier is along the path whose top is the lowest found by ωB97M-V, though it may start from a minimum beside that path, and every method's highest free energy is on that same path, which needn't be the lowest by the other methods. These calculations missed their check against measurements. ωB97M-V's barriers are 13 kJ/mol (17%) off on average for molecules in water, and order 49 of 53 clearly different pairs rightly, but its differences are about as far off as the measured ones are large. Against films' etch rates it's 27 kJ/mol (30%) off for Si, Ge and their compounds, and 44 (54%) too low for metals' oxides. It orders only 24 of 35 clear pairs of films rightly, and wrongly makes nitride faster than silica in dilute HF, and Ge slower than Si in H₂O₂.", "A metal starts with at most four neighbours here, fewer than it has in many solids, and so may react far more easily than its film. Its levels include its uptake of water, which is taken to be fast, so they aren't like for like with a nonmetal's. It can take up only the case's own few waters, which it shares with any second metal, so it may still have too few.", {"for": ["OH⁻", "H₃O⁺ (hydrolysis)"], "about": "Water's own path also runs in such a bath, so a barrier above water's doesn't mean that this etchant slows the step."}, {"for": ["HF with H₃O⁺"], "about": "The etchant's parts start together, and the cost of bringing them together from a dilute bath is left out."}], "members": [{"member": "water", "ωB97M-V": -9.8, "PBE0-D3(BJ)": -1.0, "r²SCAN-D4": -25.1, "LC-ωPBE-D3(BJ)": -10.1, "ωB97M-V in C-PCM": -8.1}, {"member": "OH⁻", "ωB97M-V": -77.5, "PBE0-D3(BJ)": -60.0, "r²SCAN-D4": -83.9, "LC-ωPBE-D3(BJ)": -71.7, "ωB97M-V in C-PCM": -85.7}, {"member": "H₃O⁺ (hydrolysis)", "ωB97M-V": 6.1, "PBE0-D3(BJ)": 17.7, "r²SCAN-D4": -4.1, "LC-ωPBE-D3(BJ)": 8.8, "ωB97M-V in C-PCM": 14.3}, {"member": "HF", "ωB97M-V": -26.8, "PBE0-D3(BJ)": -8.4, "r²SCAN-D4": -33.4, "LC-ωPBE-D3(BJ)": -20.2, "ωB97M-V in C-PCM": -23.7}, {"member": "F⁻", "ωB97M-V": -30.9, "PBE0-D3(BJ)": -18.7, "r²SCAN-D4": -44.6, "LC-ωPBE-D3(BJ)": -23.9, "ωB97M-V in C-PCM": -42.0}, {"member": "HF with H₃O⁺", "ωB97M-V": -42.6, "PBE0-D3(BJ)": -19.3, "r²SCAN-D4": -41.1, "LC-ωPBE-D3(BJ)": -31.7, "ωB97M-V in C-PCM": -34.8}, {"member": "H₃PO₄", "ωB97M-V": -16.2, "PBE0-D3(BJ)": -0.2, "r²SCAN-D4": -23.3, "LC-ωPBE-D3(BJ)": -14.0, "ωB97M-V in C-PCM": -1.7}], "agreement": {"margin": 4.0, "all methods": {"on_each_member's_sign": {"agree": 4, "disagree": 1, "too_close_to_tell": 2}, "on_each_pair's_order": {"agree": 18, "disagree": 2, "too_close_to_tell": 1}}, "PBE0-D3(BJ) against ωB97M-V": {"on_each_member's_sign": {"agree": 5, "disagree": 0, "too_close_to_tell": 2}, "on_each_pair's_order": {"agree": 19, "disagree": 0, "too_close_to_tell": 2}, "mean_difference": 15.4, "mean_absolute_difference_as_percent_of_the_mean_size": 51.4, "mean_absolute_difference_in_changes_between_members_as_percent_of_their_mean_size": 18.8}, "r²SCAN-D4 against ωB97M-V": {"on_each_member's_sign": {"agree": 6, "disagree": 1}, "on_each_pair's_order": {"agree": 19, "disagree": 0, "too_close_to_tell": 2}, "mean_difference": -8.26, "mean_absolute_difference_as_percent_of_the_mean_size": 29.0, "mean_absolute_difference_in_changes_between_members_as_percent_of_their_mean_size": 20.7}, "LC-ωPBE-D3(BJ) against ωB97M-V": {"on_each_member's_sign": {"agree": 7, "disagree": 0}, "on_each_pair's_order": {"agree": 19, "disagree": 0, "too_close_to_tell": 2}, "mean_difference": 4.99, "mean_absolute_difference_as_percent_of_the_mean_size": 16.9, "mean_absolute_difference_in_changes_between_members_as_percent_of_their_mean_size": 14.2}, "ωB97M-V in C-PCM against ωB97M-V": {"on_each_member's_sign": {"agree": 6, "disagree": 0, "too_close_to_tell": 1}, "on_each_pair's_order": {"agree": 19, "disagree": 2}, "mean_difference": 2.29, "mean_absolute_difference_as_percent_of_the_mean_size": 26.0, "mean_absolute_difference_in_changes_between_members_as_percent_of_their_mean_size": 34.9}}}, {"quantity": "the free energy of the whole reaction with the neutral reagent, between separate molecules with no explicit water at 25 °C, in kJ/mol", "methods_and_checks": ["Each cluster is a free molecule, whose name gives the bond that breaks after a dash, or as atoms 1 and 2 of its SMILES, and one step's rate isn't a film's etch rate. The functionals' values are def2-TZVPD single points by PySCF 2.15.1, in SMD water unless another continuum is named, on B3LYP-D4's structures, which a learned potential proposed, and with B3LYP-D4's vibrations. Any CCSD(T) is Psi4 1.11's DLPNO, with MP2's correction to the basis limit and ωB97M-V's solvation. The separate reactants are the cluster alone, and the etchant with its waters, each at 1 mol/L but for water, which is pure.", "Against eight measured equilibria, ωB97M-V's net reactions are 28 kJ/mol (109%) too favourable for the four in which HF replaces a borate's OH, and 6 (47%) off on average for the rest.", {"for": ["HF"], "about": "Against the NBS tables (Wagman et al., J. Phys. Chem. Ref. Data 11, Suppl. 2, 1982), ωB97M-V in SMD hydrates a lone HF 14 kJ/mol (43%) too weakly, and a water 4 kJ/mol (16%) too strongly, which by itself makes the side with HF too high."}], "members": [{"member": "water", "ωB97M-V": 1.3, "PBE0-D3(BJ)": 0.8, "r²SCAN-D4": -1.2, "LC-ωPBE-D3(BJ)": 3.6, "CCSD(T)": 1.5, "ωB97M-V in C-PCM": -0.1}, {"member": "HF", "ωB97M-V": -10.5, "PBE0-D3(BJ)": -10.0, "r²SCAN-D4": -16.0, "LC-ωPBE-D3(BJ)": -6.0, "CCSD(T)": -12.8, "ωB97M-V in C-PCM": -9.4}, {"member": "H₃PO₄", "ωB97M-V": 25.7, "PBE0-D3(BJ)": 24.7, "r²SCAN-D4": 23.7, "LC-ωPBE-D3(BJ)": 26.6, "CCSD(T)": 24.1, "ωB97M-V in C-PCM": 25.1}], "agreement": {"margin": 4.0, "all methods": {"on_each_member's_sign": {"agree": 2, "disagree": 0, "too_close_to_tell": 1}, "on_each_pair's_order": {"agree": 3, "disagree": 0}}, "PBE0-D3(BJ) against ωB97M-V": {"on_each_member's_sign": {"agree": 2, "disagree": 0, "too_close_to_tell": 1}, "on_each_pair's_order": {"agree": 3, "disagree": 0}, "mean_difference": -0.333, "mean_absolute_difference_as_percent_of_the_mean_size": 5.3, "mean_absolute_difference_in_changes_between_members_as_percent_of_their_mean_size": 4.1}, "r²SCAN-D4 against ωB97M-V": {"on_each_member's_sign": {"agree": 2, "disagree": 0, "too_close_to_tell": 1}, "on_each_pair's_order": {"agree": 3, "disagree": 0}, "mean_difference": -3.33, "mean_absolute_difference_as_percent_of_the_mean_size": 26.7, "mean_absolute_difference_in_changes_between_members_as_percent_of_their_mean_size": 9.7}, "LC-ωPBE-D3(BJ) against ωB97M-V": {"on_each_member's_sign": {"agree": 2, "disagree": 0, "too_close_to_tell": 1}, "on_each_pair's_order": {"agree": 3, "disagree": 0}, "mean_difference": 2.57, "mean_absolute_difference_as_percent_of_the_mean_size": 20.5, "mean_absolute_difference_in_changes_between_members_as_percent_of_their_mean_size": 9.9}, "CCSD(T) against ωB97M-V": {"on_each_member's_sign": {"agree": 2, "disagree": 0, "too_close_to_tell": 1}, "on_each_pair's_order": {"agree": 3, "disagree": 0}, "mean_difference": -1.23, "mean_absolute_difference_as_percent_of_the_mean_size": 10.9, "mean_absolute_difference_in_changes_between_members_as_percent_of_their_mean_size": 6.9}, "ωB97M-V in C-PCM against ωB97M-V": {"on_each_member's_sign": {"agree": 2, "disagree": 0, "too_close_to_tell": 1}, "on_each_pair's_order": {"agree": 3, "disagree": 0}, "mean_difference": -0.3, "mean_absolute_difference_as_percent_of_the_mean_size": 8.3, "mean_absolute_difference_in_changes_between_members_as_percent_of_their_mean_size": 6.9}}}]}